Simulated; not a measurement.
{"formula": "CaSc2Te4", "space_group": "P2/m", "property": "large polarons", "method": {"name": "r²SCAN+rVV10, by Fröhlich's model and Feynman's solution of it, from the band masses, the Born charges and the vibrations at Γ, with the response to a field in r²SCAN", "program": "dft", "known_error": "In our tests on six simple semiconductors and halides, the electrons' coupling lay within 20% of the value that follows from measurements in five (listed by Devreese, arXiv:cond-mat/0004497) and was half of it in CuCl (whose measured phonon we took from memory), and holes, edges of d or f bands and compounds of Pb, Bi or Po weren't tested."}, "notes": ["Spin–orbit coupling is left out. Where an edge is made of the levels of Te, other than s levels, it can change that carrier's mass severalfold, and the other values change with the mass.", "Masses are in electron masses, at the polar phonons' energy from each band edge, and α is the Fröhlich coupling. The model leaves out short-range forces, which can trap a carrier whatever its α.", "Here k is in the reciprocal vectors of the cell that is given.", "The remaining notes are on the crystal's structure and ground state.", "The ground state's two gaps alone don't show whether spin–orbit coupling has inverted the bands.", "With spin–orbit coupling a gap in r²SCAN+rVV10 is usually too narrow, unless the bands are inverted, so it needn't be nearer the real one than the gap without."], "caution": "Some of these results are doubtful; see the notes after them.", "structure": {"cell": {"a": 7.175, "b": 4.211, "c": 7.577, "beta": 107.71}, "sites": [["Ca", "1a", 0, 0, 0], ["Sc", "1f", 0, 0.5, 0.5], ["Sc", "1g", 0.5, 0, 0.5], ["Te", "2m", 0.2457, 0, 0.7289], ["Te", "2n", 0.2647, 0.5, 0.2661]], "relaxed_in": "r²SCAN+rVV10", "starting_structure": "a calculated one, made by putting other elements into a structure from the Materials Project or the Crystallography Open Database and relaxing it with the learned potential PET-OMat"}, "values": {"electron_frohlich_coupling": 0.889, "electron_polaron_binding_meV": 25, "electron_polaron_mass_m_e": 0.53, "hole_frohlich_coupling": 0.702, "hole_polaron_binding_meV": 20, "hole_polaron_mass_m_e": 0.32, "mean_longitudinal_polar_phonon_meV": 28}, "ground_state": {"method": "r²SCAN+rVV10", "program": "dft", "energy_above_hull_meV_per_atom": 19, "magnetic_order": "none"}, "notes_on_the_results": {"notes": ["ε∞ is 8.91 and ε₀ is 17.7, and 1/ε∞ − 1/ε₀, as a mean over directions, is 0.0553. The longitudinal polar modes that screen most lie at about 30 meV.", "Electrons, at Γ: the conductivity mass is 0.43, and α uses ⟨√m⟩² = 0.53. Summed over the polar modes, α is 0.89, and with a mean phonon of 28 meV the length √(ħ/2mω) is 16.0 Å. The polaron is bound by 25.3 meV, and its mass is 0.53. With the band's anisotropy, the coupling is taken to add to the polaron's mass as α = 1.12 would in a round band. By direction and band, the masses run from about 0.27 to 3.0 or more, so one mass stands for them only roughly. Another valley at the zone-boundary point k = (0.5, 0.5, −0.5), 0.10 eV further from the gap, is left out.", "Holes, at Γ: the conductivity mass is 0.28, and α uses ⟨√m⟩² = 0.32. Summed over the polar modes, α is 0.70, and with a mean phonon of 28 meV the length √(ħ/2mω) is 20.6 Å. The polaron is bound by 19.9 meV, and its mass is 0.32. With the band's anisotropy, the coupling is taken to add to the polaron's mass as α = 0.83 would in a round band. By direction and band, the masses run from about 0.14 to 0.76 or more, so one mass stands for them only roughly.", "With so narrow a calculated gap, ε∞ and a light band's mass can be far off, and the polarons' values with them.", "Spin–orbit coupling more than halves the gap in r²SCAN+rVV10, so these values, which leave it out, may be far off.", "The remaining notes are on the crystal's structure and ground state.", "In r²SCAN+rVV10, a gap as narrow as this crystal's is often half the real one, or less."]}, "run_times": {"this_property": ["r²SCAN+rVV10 finite-difference Γ-point phonons with their ground state (7 atoms, 180 k-points): 8 s on one H100 GPU.", "r²SCAN DFPT permittivity and Born charges with their ground state (7 atoms, 180 k-points, further k-points of its own for the field's response): 6.1 min on 4 vCPUs (Intel Xeon 6975P-C).", "r²SCAN+rVV10 single point with band energies (7 atoms, 96 k-points, bands at 105 k-points): 5 s on 16 vCPUs (AMD EPYC).", "r²SCAN+rVV10 single point with band energies, 3 runs (7 atoms, 96 k-points, bands at 16 k-points): 11 to 12 s each on 4 vCPUs (AMD EPYC), summing to 35 s.", "Together these used 28 vCPU-minutes and 8 s of an H100."]}}